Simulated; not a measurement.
{"formula": "Ba3OS2", "space_group": "P-3m1", "property": "electronic permittivity and Born charges", "method": {"name": "HSE06 perturbation theory, with the ions held, on the structure from r²SCAN+rVV10", "program": "dft", "known_error": "In our tests of HSE06 on 19 crystals without moments, the electronic permittivity was typically 2% from the measured one, and at worst 35% too low."}, "notes": ["The indices and the reflectance, at normal incidence, hold well below the gap and above the vibrations, and the polarisability is by Clausius and Mossotti's relation. A single permittivity is a mean over directions, and the single index and the reflectance follow from the mean electronic permittivity. The principal indices are listed lowest first, and the birefringence is their spread.", "Tensors have x along a and y in the plane of a and b, and a Born tensor is that of the atom at its site's listed position, with a row for each direction of the field. An element's sites are numbered in the structure's order.", "The structure's stability wasn't tested in HSE06.", "The remaining notes are on the crystal's structure and ground state.", "The gap in r²SCAN+rVV10 is typically 20 to 30% too narrow, by our tests."], "caution": "Some of these results are doubtful; see the notes after them.", "structure": {"cell": {"a": 4.292, "c": 10.61}, "sites": [["Ba", "1a", 0, 0, 0], ["Ba", "2d", "1/3", "2/3", 0.3632], ["O", "1b", 0, 0, 0.5], ["S", "2d", "1/3", "2/3", 0.8182]], "relaxed_in": "r²SCAN+rVV10", "starting_structure": "a calculated one from the Open Quantum Materials Database"}, "values": {"electronic_permittivity": 4.24, "refractive_index": 2.06, "principal_refractive_indices": [2.055, 2.055, 2.067], "birefringence": 0.012, "reflectance_below_the_gap": 0.12, "electronic_polarisability_Å3_per_formula_unit": 21.0, "electronic_permittivity_tensor": [[4.22, 0, 0], [0, 4.22, 0], [0, 0, 4.27]], "born_charges_e": [{"site": "Ba1", "mean": 2.53, "tensor": [[2.49, 0, 0], [0, 2.49, 0], [0, 0, 2.59]]}, {"site": "Ba2", "mean": 2.66, "tensor": [[2.64, 0, 0], [0, 2.64, 0], [0, 0, 2.69]]}, {"site": "O", "mean": -2.83, "tensor": [[-2.83, 0, 0], [0, -2.83, 0], [0, 0, -2.82]]}, {"site": "S", "mean": -2.51, "tensor": [[-2.47, 0, 0], [0, -2.47, 0], [0, 0, -2.58]]}]}, "ground_state": {"method": "r²SCAN+rVV10", "program": "dft", "energy_above_hull_meV_per_atom": 77, "magnetic_order": "none"}, "notes_on_the_results": {"notes": ["Those differ slightly, which adds to the error of any difference between the runs, and can by itself fail a check.", "The field's k-mesh was a little too coarse. So HSE06's response is corrected by two thirds of the change that r²SCAN shows from that mesh to a converged one, since HSE06's electronic permittivity changed by about that share in our tests. Uncorrected, the mean electronic permittivity is 4.19."]}, "run_times": {"this_property": ["HSE06 single point (6 atoms, 36 k-points): 6 s on 16 vCPUs (Intel Xeon).", "HSE06 DFPT permittivity and Born charges with their ground state (6 atoms, 36 k-points): 3.0 min on 16 vCPUs (Intel Xeon).", "r²SCAN DFPT permittivity and Born charges with their ground state (6 atoms, 36 k-points): 32 s on 4 vCPUs (Intel Xeon).", "r²SCAN DFPT permittivity and Born charges with their ground state (6 atoms, 144 k-points, further k-points of its own for the field's response): 10 s on 16 vCPUs (AMD EPYC).", "Together these used 54 vCPU-minutes."]}}